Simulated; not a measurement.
{"property": "migration barrier, by several methods", "host": "La2O3", "host_structure": "hexagonal", "defect": "interstitial C", "charge": 4, "unpaired_electrons": 0, "definition": "The highest point of the lowest path that was found on which the guest can travel without end in at least one direction, counted from the defect's lowest form (a form is a relaxed local minimum), at a fixed charge and spin. As for diffusion in equilibrium, the path needn't pass through that form, though a guest that starts there has to get out of it first. The guest may take a host atom's site while that atom stays beside it (within 3.3 Å for the lowest form, unless the path has a lower one, and about 4.7 Å on the way, or 0.3 Å more in the larger cell). It leaves out the energy to form the defect, and any trapping at others. That path is r²SCAN's, for travel within the (0 0 1) plane. A rough first look in r²SCAN tried the charges +4, +2, 0 and −2. This one was taken as the lowest of those over part of the gap. It needn't be the stable one at a given Fermi level.", "in_every_method": "The structures are r²SCAN's, in fixed supercells on the host's r²SCAN lattice, and the other methods' values are at those. A method shares the doubts of those that it builds on. There is no zero-point, thermal or spin–orbit term, and the two functionals have no added dispersion term. The values are for supercells with no spin polarisation, and a state with opposite moments on two parts of the defect can be lower. A charged cell has a uniform background, and no correction, which would nearly cancel in a barrier.", "check_against_measurements": "The only measured barriers of interstitials in oxides were of H, Li and He in TiO₂, SnO₂ and In₂O₃. The methods agreed far better with each other than with those. The search can miss a lower form or path, which no later method would mend, and a measured barrier can include trapping or be along a harder direction.", "methods": [{"method": "r²SCAN", "program": "dft", "how": "Plane-wave PAW DFT, on the host's r²SCAN lattice, with the supercell fixed and all atoms free. Forms were relaxed from many starts and joined by climbing-image elastic bands, in r²SCAN at 420 eV, in 90 sites with one mean-value k-point. The search then went on from its low forms and hops in 240 sites with the Γ point. In all it took 115 relaxations and 107 bands in r²SCAN. r²SCAN's barrier is from single points on the deciding structures, at 520 eV with one mean-value k-point. Those runs were made earlier, and aren't among the times below.", "known_error": "It missed 5 measured barriers in oxides by 0.42 eV on average (at worst 1.16 too low).", "doubts": ["Some of these results are doubtful; see the notes after them."], "barrier_eV": 1.44, "notes_on_the_results": {"doubts": ["The lowest form's or the saddle's largest moves, in the smaller cell and then in HSE06, add up to over 0.8 Å, so HSE06's value is less sure. That was in the earlier runs, in which HSE06 also relaxed the structures."]}}, {"method": "HSE06", "program": "dft", "how": "r²SCAN's value, plus the change from r²SCAN to HSE06 in self-consistent single points, in 90 sites at 520 eV with one mean-value k-point.", "known_error": "It missed 5 measured barriers in oxides by 0.44 eV on average (at worst 1.17 too low).", "doubts": ["Some of these results are doubtful; see the notes after them."], "barrier_eV": 1.47, "notes_on_the_results": {"doubts": ["In earlier runs, with structures that HSE06 relaxed itself, its barrier was 1.57 eV, so r²SCAN's may not suit this or the later methods."]}}, {"method": "RPA+ on r²SCAN's orbitals", "program": "dft", "how": "r²SCAN's value, plus the change from r²SCAN to exact exchange with random-phase correlation and a local short-range correction, evaluated once on r²SCAN's orbitals. That is for the whole cell of 90 sites at 500 eV, without the cores' correlation, at the one k-point (½, ½, 0).", "known_error": "It missed 5 measured barriers in oxides by 0.47 eV on average (at worst 1.16 too low). Another k-point moved its change by up to 0.24 eV in a test with a small gap, and by 0.03 or less in four others.", "barrier_eV": 1.49, "each_run_with_its_scf": ["34.3 minutes on 32 vCPUs, with 27 GiB", "34.2 minutes on 32 vCPUs, with 27 GiB"]}, {"method": "RPA+ on HSE06's orbitals", "program": "dft", "how": "HSE06's value, plus the change from HSE06 to exact exchange with random-phase correlation and a local short-range correction, evaluated once on HSE06's orbitals. That is for the whole cell of 90 sites at 500 eV, without the cores' correlation, at the one k-point (½, ½, 0).", "known_error": "It missed 5 measured barriers in oxides by 0.47 eV on average (at worst 1.16 too low). Other k-points moved its change by up to 0.05 eV in five hops in Si and Ge.", "barrier_eV": 1.49, "each_run_with_its_scf": ["36.5 minutes on 32 vCPUs, with 42 GiB", "44.8 minutes on 32 vCPUs, with 42 GiB"]}, {"method": "CCSD(T) embedded in RPA+", "program": "dft", "how": "The value in RPA+ on HSE06's orbitals, plus the change when coupled cluster with singles, doubles and perturbative triples replaces it for 72 electrons on and around 1 C, 4 O and 5 La, in the same cell and at the same k-point. It keeps about 8 to 11 virtual natural orbitals for each occupied one, with an MP2 correction for more. The rest of the crystal stays in RPA+.", "known_error": "It missed 5 measured barriers in oxides by 0.46 eV on average (at worst 1.13 too low). A larger region or more virtual orbitals moved it by up to 0.03 eV in five simple closed-shell hops.", "barrier_eV": 1.47, "each_run_with_its_scf_and_rpa": ["103.2 minutes on 32 vCPUs, with 42 GiB", "104.7 minutes on 32 vCPUs, with 42 GiB"]}], "warnings_in_those_runs": {"correlation_precision": "With these settings, the correlated method runs partly below double precision."}, "structures": {"about": "r²SCAN's places in the smaller cell, in Å, of the atoms near the change, at the minimum and then at the saddle, where like atoms are paired by nearness. The saddle needn't lie beside the minimum, so the arrows needn't show a single hop, and an atom's periodic image may be nearer to the guest than the place that is shown. A star marks CCSD(T)'s region.", "unit_cell_ang": [[3.936, 0.0, 0.0], [-1.968, 3.408, 0.0], [0.0, 0.0, 6.124]], "supercell_ang": [[-5.904, 10.225, 0.0], [-5.904, -10.225, 0.0], [0.0, 6.817, 12.248]], "atoms": ["C* 0.00 0.00 0.00 → 0.09 -0.70 0.11", "O* 0.78 0.85 0.57 → 1.00 0.08 0.66", "O* 1.23 -3.05 -0.80 → 0.99 -2.16 -0.62", "O* -0.34 -1.10 0.57 → -0.67 -1.43 0.93", "O* -0.48 0.28 -1.16 → -0.56 -0.09 -0.89", "La* -0.66 -2.15 -1.85 → -0.83 -2.17 -2.07", "La* 1.34 -5.34 -1.43 → 1.34 -5.40 -1.53", "La* 3.28 -1.89 -1.46 → 3.30 -1.86 -1.44", "La* 1.37 -3.04 1.65 → 1.36 -2.93 1.72", "La* -0.84 0.49 2.50 → -0.83 0.56 2.35", "La -2.67 -3.05 1.69 → -2.59 -3.00 1.60", "La 3.31 0.34 1.65 → 3.39 0.32 1.67", "La 1.53 1.65 -1.85 → 1.42 1.45 -1.64", "O 3.25 0.46 -0.80 → 3.34 0.43 -0.77", "O 3.27 -1.89 0.95 → 3.34 -1.94 1.00", "O 1.30 -0.75 3.21 → 1.35 -0.83 3.36", "O 1.33 -5.31 1.03 → 1.33 -5.14 0.85", "O 1.46 -0.84 -3.04 → 1.43 -0.66 -3.16", "O -2.43 1.40 1.01 → -2.47 1.49 1.02", "O -2.67 -0.85 3.13 → -2.65 -0.73 3.14", "O -2.48 -3.01 -0.71 → -2.56 -3.07 -0.83", "O -0.70 -4.27 -2.92 → -0.63 -4.37 -2.92", "O 1.37 3.65 -0.71 → 1.32 3.55 -0.59", "O 3.30 -4.15 -2.97 → 3.08 -4.02 -2.86", "La 1.31 3.84 1.69 → 1.34 3.93 1.78"]}, "run_times": ["r²SCAN single point, in the DFT code, 2 runs (91 atoms): 14 to 15 s each on 16 vCPUs (AMD EPYC).", "HSE06 single point, in the DFT code, 2 runs (91 atoms): 74 to 78 s each on 16 vCPUs (AMD EPYC).", "RPA+ single point on r²SCAN's orbitals, in the DFT code, 2 runs (91 atoms): 2,056 to 2,059 s each on 32 vCPUs (AMD EPYC).", "RPA+ single point on HSE06's orbitals, in the DFT code, 2 runs (91 atoms): 2,193 to 2,689 s each on 32 vCPUs (AMD EPYC).", "CCSD(T) within RPA+ single point on HSE06's orbitals, in the DFT code, 2 runs (91 atoms): 6,192 to 6,282 s each on 32 vCPUs (AMD EPYC)."]}